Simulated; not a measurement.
{"material": "amorphous SiO₂/largely crystalline HfO₂ with an oxide layer of 50% Tc and 50% Y, at 3.6×10¹⁴ cations/cm²", "family": "thinner and thicker dipole layers between amorphous silica and largely crystalline hafnia", "design": {"dopant": "Tc", "codopant": "Y", "share": 50, "cations": 4}, "added_cations_1e14_per_cm2": {"Tc": 1.81, "Y": 1.81}, "method": "Learned potentials made this structure. NEP89 quenched the two films, and PET-MAD relaxed them, and then, with every mass set to 25 u, melted the middle of the stack at 5000 K, held it at 3200 K for 4.5 ps, cooled it to 1400 K in 9 ps and then to 100 K, and relaxed it. r²SCAN at 500 eV (PAW, Γ point, dipole correction) then relaxed it for up to 12 steps, towards 0.12 eV/Å. Atoms tagged 0 stayed where the potentials put them, and those tagged 2 moved as one body. The undoped stacks' and crystalline oxides' values were calculated beforehand in the DFT code, with the same PAW files. A threshold shift is the vacuum step of a blank, which is the same stack with a layer of HfO₂, less this stack's. In trials with Tc alone, at eight cations a cell, no chain of bonds joined the silica to the hafnia in 8 of 11 cells. The shift of such a cell is that of two separate faces with the oxide between them, and not of a bonded gate stack. The blank's layer has as many cations as this one. What HSE06 adds to the blank is taken from a blank with eight. No cell was tested for whether bonds still join the silica to the hafnia.", "check_against_measurements": "At this dose the method failed its check. With La, Al and Y, mean shifts from the blank were 0.165 V off, where predicting no shift gives 0.166, though the three came out in the measured order. From the stack with no layer, which wasn't the check's zero, they were 0.05 V off. The measured values were interpolated or scaled from other doses, and the other elements and quantities are unchecked at this one. No measured shift was compared for Tc. Measured with Y alone, in other stacks: −0.14 V for 0.1 nm of its oxide, and −0.22 V for 0.7 nm (Zheng et al., IEEE Transactions on Electron Devices, 2022).", "limits": "There is no silicon channel, gate metal or fixed charge, and the layer was put at the interface by hand. The potentials have no explicit long-range electrostatics. PET-MAD's energies favour large dipoles more than r²SCAN's do, so it probably exaggerates differences between layers. The slab's free faces can set its gap. The melt's height is fixed by an assumed volume for each oxide, which the added thickness mostly repeats.", "note": "This is one small glass. Its step scatters from glass to glass by 0.6 to 1.2 V, depending on the layer, so only the mean of many is a prediction. A state's shares are as the DFT code divides it among the atoms, and another division would give other shares.", "zero_of_the_shifts": "The blank only adds HfO₂ to HfO₂, which should shift nothing, yet its vacuum step lies 0.21 ± 0.05 V from that of the stack with no layer, for an unknown cause. So the zero of these shifts is unsure by about that much, and those from the blank were mostly more negative than the measured ones.", "threshold_shift_of_all_cells_V": {"mean": -0.266, "standard_error": 0.083, "cells": 114, "mean_from_the_stack_with_no_layer": -0.044}, "r2SCAN": {"vacuum_step_hafnia_less_silica_eV": -2.824, "slab_gap_eV": 1.842, "highest_filled_state_shares": {"O": 0.96, "Si": 0.03, "Hf": 0.0, "Tc": 0.0, "Y": 0.01}, "lowest_empty_state_shares": {"O": 0.49, "Si": 0.0, "Hf": 0.02, "Tc": 0.49, "Y": 0.01}, "threshold_shift_V": 1.152, "largest_force_left_eV_per_angstrom": 0.491, "dopants": {"Tc": {"effective_coordination_number": 3.9, "oxygen_bond_angstrom": 1.72, "share_of_its_oxygens_on_Si": 0.0, "share_of_its_oxygens_on_Hf": 0.25}, "Y": {"effective_coordination_number": 4.53, "oxygen_bond_angstrom": 2.243, "share_of_its_oxygens_on_Si": 0.5, "share_of_its_oxygens_on_Hf": 0.33}}, "Si_O_Si_bridges": 45, "oxygens_on_one_Si": 6, "O_O_bonds": 0}, "structure_from_the_learned_potentials": {"cell_angstrom": [10.5, 10.5, 29.0], "elements": "O Si O O O O O O O O O O O Si Si Si O O Si Si O O O O Si Si O Si Si O Si O Si O O O O Si O Si Si O O O Si O O O O O Si O O O O O O O Si O Si O Si O O Si Si Si Si O O O Hf O O Hf Hf O O O O O O O O O O O O Hf O O O Hf O Hf O O O O O O Hf O Hf O O Hf Hf Hf O O Hf O O O Hf Hf O O O O Hf O Hf Hf O Hf O Hf O Hf O O Hf Hf O O O Hf O O O Hf O O O O Tc Y O O O O Y Tc O O", "tags": "01100111000100001100110111110001100100111000001010010110000111100011001111121122222111212221111211212221112211212222112211212122112221122211121211111111111111", "positions_angstrom": [[9.02, 7.674, 6.208], [7.988, 7.473, 12.383], [3.178, 7.823, 10.958], [6.569, 7.898, 8.818], [5.704, 0.952, 7.86], [2.705, 10.02, 12.393], [6.561, 6.489, 12.639], [2.798, 1.209, 10.293], [7.184, 9.766, 6.27], [5.627, 4.313, 5.642], [6.888, 3.154, 7.527], [1.207, 5.16, 12.175], [9.786, 10.264, 6.168], [10.114, 6.482, 6.546], [3.222, 9.884, 6.488], [6.782, 3.162, 5.898], [8.181, 7.585, 14.125], [10.055, 7.266, 16.148], [4.653, 4.762, 6.908], [9.652, 3.538, 6.182], [5.496, 5.927, 10.381], [9.294, 6.377, 12.32], [3.261, 10.345, 8.04], [5.697, 2.579, 9.941], [5.478, 5.477, 11.913], [1.928, 7.853, 9.892], [1.635, 9.434, 9.73], [8.717, 6.706, 15.413], [9.175, 4.836, 8.804], [6.327, 1.685, 5.408], [5.993, 0.391, 6.336], [7.302, 10.164, 10.158], [3.642, 0.568, 11.572], [0.166, 2.249, 6.041], [3.303, 5.57, 6.483], [3.674, 0.441, 14.768], [5.41, 5.811, 7.874], [2.508, 6.942, 6.9], [4.969, 10.178, 11.237], [5.705, 2.47, 11.581], [7.77, 8.767, 9.516], [2.224, 7.022, 8.493], [3.272, 8.268, 6.408], [9.987, 6.098, 8.138], [8.67, 9.215, 6.698], [1.891, 0.118, 5.867], [8.242, 7.798, 10.727], [4.352, 3.371, 7.744], [6.77, 1.326, 12.078], [10.084, 5.055, 5.736], [0.534, 0.724, 6.57], [9.899, 4.713, 10.268], [1.067, 7.062, 6.189], [2.522, 5.009, 14.506], [6.025, 3.952, 12.129], [8.748, 9.251, 8.32], [8.274, 3.358, 5.327], [9.363, 3.619, 7.766], [5.638, 2.512, 8.333], [4.252, 1.963, 12.169], [6.575, 10.256, 11.597], [3.964, 5.561, 12.481], [10.474, 5.859, 11.324], [4.597, 10.316, 5.768], [0.81, 0.624, 8.2], [6.348, 6.304, 9.073], [2.42, 5.764, 13.076], [3.162, 8.415, 12.506], [2.168, 0.381, 9.09], [7.698, 5.417, 9.068], [7.163, 9.072, 12.548], [0.643, 7.116, 10.54], [0.139, 8.113, 17.846], [8.836, 9.237, 17.996], [7.205, 8.898, 20.073], [1.968, 0.866, 23.241], [3.552, 7.692, 18.162], [6.955, 6.044, 19.136], [3.716, 7.265, 23.672], [3.716, 10.072, 23.613], [7.215, 10.074, 23.621], [7.218, 2.015, 23.671], [3.717, 4.823, 23.618], [0.406, 2.351, 16.034], [7.231, 3.721, 20.084], [5.924, 9.772, 15.49], [8.957, 4.869, 21.665], [2.071, 9.117, 17.843], [8.966, 7.591, 21.857], [8.966, 0.869, 23.243], [5.465, 10.117, 21.659], [8.351, 1.45, 16.165], [6.053, 1.987, 15.044], [5.469, 10.21, 19.49], [0.263, 9.24, 19.87], [1.967, 6.117, 23.245], [5.574, 4.995, 15.165], [5.473, 8.592, 18.133], [8.956, 10.118, 21.659], [9.004, 3.893, 17.825], [7.215, 4.825, 23.626], [5.466, 4.869, 21.664], [5.468, 0.868, 23.245], [3.963, 6.665, 16.535], [5.519, 4.732, 19.557], [1.589, 6.751, 18.568], [3.717, 2.013, 23.671], [0.218, 3.454, 22.145], [0.308, 2.86, 18.069], [2.16, 5.132, 19.559], [1.964, 4.865, 21.663], [5.341, 3.828, 17.802], [3.719, 8.703, 22.142], [1.968, 2.338, 21.853], [5.467, 7.59, 21.86], [1.964, 10.114, 21.658], [3.807, 4.665, 15.915], [8.786, 4.965, 19.48], [0.215, 10.073, 23.611], [0.218, 7.265, 23.671], [4.84, 0.705, 17.488], [1.854, 1.458, 18.34], [0.218, 8.702, 22.141], [3.616, 8.915, 19.986], [7.217, 3.459, 22.148], [2.075, 10.295, 19.519], [7.218, 7.267, 23.673], [3.718, 3.454, 22.145], [0.27, 4.111, 19.839], [8.778, 10.481, 19.588], [0.219, 2.014, 23.67], [8.966, 6.119, 23.248], [5.469, 2.341, 21.859], [7.408, 7.112, 16.417], [7.406, 7.8, 18.294], [5.468, 6.118, 23.249], [8.967, 2.342, 21.857], [0.216, 4.823, 23.616], [9.946, 1.458, 19.113], [3.672, 2.388, 18.2], [3.699, 3.643, 19.991], [1.967, 7.588, 21.855], [2.183, 4.016, 17.883], [7.216, 8.708, 22.145], [3.976, 6.147, 19.428], [7.036, 0.866, 19.314], [9.801, 0.866, 13.865], [3.874, 0.945, 19.735], [9.89, 0.995, 15.528], [7.205, 3.794, 16.105], [0.003, 10.058, 16.224], [2.116, 7.37, 13.238], [8.58, 5.119, 15.245], [4.474, 8.312, 13.408], [5.801, 7.361, 14.697], [5.041, 0.737, 15.669], [9.323, 6.815, 18.827], [3.723, 2.644, 16.2]]}, "structure_after_r2SCAN": {"cell_angstrom": [10.5, 10.5, 29.0], "elements": "O Si O O O O O O O O O O O Si Si Si O O Si Si O O O O Si Si O Si Si O Si O Si O O O O Si O Si Si O O O Si O O O O O Si O O O O O O O Si O Si O Si O O Si Si Si Si O O O Hf O O Hf Hf O O O O O O O O O O O O Hf O O O Hf O Hf O O O O O O Hf O Hf O O Hf Hf Hf O O Hf O O O Hf Hf O O O O Hf O Hf Hf O Hf O Hf O Hf O O Hf Hf O O O Hf O O O Hf O O O O Tc Y O O O O Y Tc O O", "tags": "01100111000100001100110111110001100100111000001010010110000111100011001111121122222111212221111211212221112211212222112211212122112221122211121211111111111111", "positions_angstrom": [[9.02, 7.674, 6.208], [8.252, 7.224, 12.274], [3.188, 7.942, 10.922], [6.569, 7.898, 8.818], [5.704, 0.952, 7.86], [2.624, 10.214, 12.339], [6.721, 6.621, 12.622], [2.711, 1.341, 10.228], [7.184, 9.766, 6.27], [5.627, 4.313, 5.642], [6.888, 3.154, 7.527], [1.395, 5.161, 12.089], [9.786, 10.264, 6.168], [10.114, 6.482, 6.546], [3.222, 9.884, 6.488], [6.782, 3.162, 5.898], [8.615, 7.95, 13.738], [10.245, 8.025, 16.026], [4.653, 4.762, 6.908], [9.652, 3.538, 6.182], [5.532, 6.04, 10.421], [9.378, 6.076, 12.183], [3.261, 10.345, 8.04], [5.664, 2.722, 9.924], [5.524, 5.645, 11.965], [1.936, 7.879, 9.86], [1.608, 9.453, 9.736], [8.926, 7.434, 15.283], [9.175, 4.836, 8.804], [6.327, 1.685, 5.408], [5.993, 0.391, 6.336], [7.23, 10.207, 10.161], [3.55, 0.782, 11.525], [0.166, 2.249, 6.041], [3.303, 5.57, 6.483], [3.505, 1.185, 14.688], [5.41, 5.811, 7.874], [2.508, 6.942, 6.9], [4.861, 10.427, 11.105], [5.637, 2.663, 11.552], [7.74, 8.826, 9.523], [2.224, 7.022, 8.493], [3.272, 8.268, 6.408], [9.987, 6.098, 8.138], [8.67, 9.215, 6.698], [1.891, 0.118, 5.867], [8.301, 7.965, 10.826], [4.352, 3.371, 7.744], [6.713, 1.541, 12.005], [10.084, 5.055, 5.736], [0.534, 0.724, 6.57], [10.021, 4.613, 10.182], [1.067, 7.062, 6.189], [2.503, 5.386, 14.526], [6.007, 4.11, 12.161], [8.748, 9.251, 8.32], [8.274, 3.358, 5.327], [9.363, 3.619, 7.766], [5.638, 2.512, 8.333], [4.168, 2.177, 12.122], [6.441, 10.487, 11.55], [4.024, 5.797, 12.52], [10.64, 5.73, 11.208], [4.597, 10.316, 5.768], [0.81, 0.624, 8.2], [6.348, 6.304, 9.073], [2.459, 5.968, 13.03], [3.041, 8.606, 12.433], [2.168, 0.381, 9.09], [7.698, 5.417, 9.068], [6.844, 9.47, 12.698], [0.666, 7.091, 10.508], [0.237, 8.82, 17.777], [8.984, 10.002, 17.835], [7.296, 9.623, 19.91], [2.051, 1.679, 23.125], [3.616, 8.43, 18.06], [7.027, 6.722, 18.673], [3.8, 8.078, 23.557], [3.8, 10.885, 23.498], [7.298, 10.886, 23.505], [7.301, 2.828, 23.556], [3.8, 5.635, 23.503], [0.577, 3.238, 15.941], [7.296, 4.563, 19.982], [5.744, 10.481, 15.364], [9.04, 5.682, 21.549], [2.116, 9.869, 17.728], [9.049, 8.403, 21.742], [9.049, 1.681, 23.128], [5.548, 10.93, 21.544], [8.485, 2.48, 15.5], [5.94, 2.66, 14.861], [5.553, 10.947, 19.343], [0.34, 9.99, 19.792], [2.05, 6.93, 23.13], [5.657, 5.654, 15.128], [5.543, 9.294, 18.003], [9.039, 10.93, 21.544], [9.098, 4.585, 17.743], [7.298, 5.637, 23.511], [5.549, 5.681, 21.548], [5.551, 1.68, 23.129], [3.84, 7.197, 16.616], [5.591, 5.552, 19.416], [1.64, 7.518, 18.569], [3.8, 2.826, 23.555], [0.301, 4.266, 22.03], [0.41, 3.614, 17.976], [2.255, 5.885, 19.458], [2.048, 5.677, 21.547], [5.372, 4.535, 17.731], [3.802, 9.515, 22.027], [2.051, 3.151, 21.738], [5.55, 8.402, 21.744], [2.047, 10.926, 21.542], [3.899, 5.314, 15.869], [8.861, 5.715, 19.327], [0.298, 10.885, 23.495], [0.301, 8.078, 23.555], [4.89, 1.401, 17.429], [1.932, 2.205, 18.288], [0.301, 9.514, 22.026], [3.695, 9.682, 19.876], [7.3, 4.271, 22.032], [2.148, 11.04, 19.417], [7.302, 8.079, 23.558], [3.801, 4.266, 22.029], [0.348, 4.868, 19.74], [8.865, 11.219, 19.451], [0.302, 2.826, 23.554], [9.049, 6.932, 23.133], [5.552, 3.153, 21.744], [7.626, 8.133, 16.095], [7.49, 8.574, 18.056], [5.551, 6.931, 23.133], [9.05, 3.154, 21.741], [0.299, 5.636, 23.501], [10.018, 2.192, 18.985], [3.774, 3.098, 18.172], [3.806, 4.422, 19.908], [2.05, 8.4, 21.74], [2.281, 4.744, 17.815], [7.3, 9.52, 22.03], [4.051, 6.942, 19.397], [7.119, 1.606, 19.196], [10.354, 2.071, 13.444], [3.957, 1.683, 19.687], [10.104, 2.032, 15.09], [7.258, 4.482, 16.01], [-0.033, 11.01, 15.719], [1.974, 7.536, 13.084], [8.681, 5.86, 15.35], [4.287, 8.521, 13.41], [6.094, 8.274, 14.287], [4.898, 1.483, 15.552], [9.361, 7.581, 18.707], [3.78, 3.259, 16.176]]}, "run_times": ["melt and quench of 2 cells with the learned potential PET-MAD, 64 runs (158 atoms): 2,080 to 5,128 s each on 4 vCPUs (AMD EPYC, Intel Xeon).", "r²SCAN relaxation, 128 runs (158 atoms): 125 to 677 s each on 16 vCPUs (AMD EPYC, Intel Xeon).", "HSE06 single point, 3 runs (158 atoms): 720 to 1,061 s each on 16 vCPUs (AMD EPYC)."]}